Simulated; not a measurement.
{"formula": "La2RuSi2", "space_group": "C2/m", "property": "Bader charges", "method": {"name": "r²SCAN, with Bader's analysis of the density", "program": "our DFT code", "known_error": "In our tests on over 100 crystals, our DFT code's and VASP's mean charges of an element differed by 0.01 e in the median, and by about 0.3 e at most, in perchlorates, where our DFT code's match a calculation with all the electrons."}, "notes": ["Sites are numbered by element in the order of the structure's list, and are given only where an element's atoms differ by 0.05 e or more.", "A Bader charge is not an oxidation state: in a salt it's usually smaller, and in an alloy it also counts how the atoms share the space.", "Our own script averages the atoms' charges, and gives any maximum of the density on a bond between two like atoms of a non-metal or metalloid to those atoms.", "Electrons between the atoms, as in an electride, count as an atom's unless the density has a maximum there."], "caution": "The crystal's structure or ground state is in some doubt; see the notes after the results.", "structure": {"cell": {"a": 11.667, "b": 4.306, "c": 10.611, "beta": 120.68}, "sites": [["La", "4i", 0.0043, 0, 0.1723], ["La", "4i", 0.1856, 0, 0.5979], ["Ru", "4i", 0.2796, 0, 0.1215], ["Si", "4i", 0.3235, 0, 0.9257], ["Si", "4i", 0.4878, 0, 0.3696]], "relaxed_in": "r²SCAN", "starting_structure": "a calculated one from the Alexandria database"}, "values": {"mean_charges_e": {"La": 1.27, "Ru": -1.13, "Si": -0.71}, "charges_of_unlike_sites_e": {"La1": 1.35, "La2": 1.2, "Si1": -0.24, "Si2": -1.17}, "mean_basin_volumes_Å3": {"La": 24.2, "Ru": 21.7, "Si": 22.2}}, "ground_state": {"method": "r²SCAN", "program": "our DFT code", "energy_above_hull_meV_per_atom": 56, "magnetic_order": "ferromagnetic", "kind_of_order_is_decided_in_this_method": false}, "notes_on_the_results": {"notes": ["The remaining notes are on the crystal's structure and ground state.", "The magnetic order is undecided, since a rougher run with opposed spins, which are slight within the atomic spheres, ended near or below parallel spins and wasn't followed up. DFT often gives a metal weak moments that the real one lacks, so this one's may not be real."]}, "run_times": {"this_property": ["Our DFT code, r²SCAN single point with Bader charges, 2 runs (10 atoms, 432 k-points, spin-polarised): 54 to 93 s each on 16 vCPUs (AMD EPYC)."]}}